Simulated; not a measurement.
{"formula": "ScCuIn", "space_group": "Pmma", "property": "orbital make-up of the electronic states", "method": {"name": "r²SCAN, with Löwdin's projections of the states", "program": "our DFT code", "known_error": "In our tests on 61 crystals, our DFT code and VASP agreed within 0.05 eV on a centre and 1 point on a share nine times in ten, but another choice of orbitals often changes a share by 10 to 60% of itself, and typically moves a centre by 0.1 eV, or by 0.3 for an early metal's d and 0.7 for a metal's p."}, "notes": ["Our DFT code projects the states on free atoms' orbitals, made orthogonal by Löwdin's method, and our own script averages over energy, so counts and shares are approximate.", "A shell's centre is the mean energy of the middle 80% of its filled states, over all its element's atoms, and its marks are the means around their 10% and 90% points. Its count includes its share of the bonds, so a formally empty shell has one too.", "Energies are from the Fermi level, and states are counted down to −12 eV, or −17 for Sc 3d, In 5s and In 5p. A shell may have gaps between its marks, so its centre is a mean and needn't be a level. Weight in a distant band can pull a mark far out, and the centre too.", "Densities of states are of both spins, and are converged to about 5%, except beside narrow peaks and in dips. Those at the Fermi level are averaged over about 0.1 eV, so beside a steep edge they take in its tail.", "The rest of the states lies in shells that aren't named, such as most elements' outer s, or in no orbital, as between the atoms. Most metals' empty p shells aren't projected on, so their neighbours' counts and shares take in part of that weight.", "The d shell of Sc is wide enough to take in part of the neighbours' states, so its weight in the filled states and at the Fermi level can be too high.", "These states are calculated without spin–orbit coupling, which would split In 5p."], "values": {"filled_shells": {"Sc 3d": {"electrons_per_atom": 1.9, "centre_eV": -1.85, "lower_mark_eV": -4.9, "upper_mark_eV": -0.3}, "Cu 3d": {"electrons_per_atom": 9.7, "centre_eV": -3.55, "lower_mark_eV": -4.1, "upper_mark_eV": -2.9}, "In 5s": {"electrons_per_atom": 1.2, "centre_eV": -6.07, "lower_mark_eV": -8.4, "upper_mark_eV": -2.2}, "In 5p": {"electrons_per_atom": 2.6, "centre_eV": -2.87, "lower_mark_eV": -6.5, "upper_mark_eV": -0.7}}, "states_at_the_fermi_level_per_eV_per_atom": 0.34, "mean_states_per_eV_per_atom_in_ranges_from_the_fermi_level": {"−1.5 to 0 eV": 0.51, "−0.3 to 0 eV": 0.4, "0 to 0.3 eV": 0.45, "0 to 1.5 eV": 0.64}, "shares_at_the_fermi_level_percent": {"Sc 3d": 60, "In 5p": 18, "Cu 3d": 6, "In 5s": 3, "the rest": 14}, "states_at_the_fermi_level_per_eV_per_atom_of_its_element": {"Sc 3d": 0.6, "Cu 3d": 0.062, "In 5s": 0.029, "In 5p": 0.18}}, "structure": {"cell": {"a": 12.885, "b": 3.477, "c": 7.453}, "sites": [["Sc", "2e", 0.25, 0, 0.1713], ["Sc", "4i", 0.051, 0, 0.7872], ["Cu", "2e", 0.25, 0, 0.5665], ["Cu", "4j", 0.0892, 0.5, 0.0668], ["In", "2f", 0.25, 0.5, 0.8368], ["In", "4j", 0.1115, 0.5, 0.4304]], "relaxed_in": "r²SCAN", "starting_structure": "a calculated one from the Alexandria database"}, "ground_state": {"method": "r²SCAN", "program": "our DFT code", "energy_above_hull_meV_per_atom": 8, "magnetic_order": "none"}, "notes_on_the_results": {"notes": ["Within 1.5 eV of the Fermi level the density of states, per eV and atom and averaged over about 0.1 eV, is highest (1.14) at the upper end of that range. Within 1.5 eV of the Fermi level it is lowest (0.34) at the Fermi level.", "The remaining notes are on the crystal's structure and ground state.", "The crystal lies 8 meV per atom above another structure of this formula, one built by analogy with a form of YCuIn, in space group P-62m."]}, "run_times": {"this_property": ["Our DFT code, r²SCAN single point with density of states (18 atoms, 150 k-points, 855-point k-mesh for the density of states): 72 s on 16 vCPUs (Intel Xeon)."]}}